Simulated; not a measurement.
{"formula": "CrP3O9", "space_group": "P2_1/c", "property": "surface energy and band edges", "of": {"face": "(0 1 1)", "termination": "half a plane of Cr2O6, with P at 0.75 Å beneath it as cut"}, "method": {"name": "r²SCAN+U (U = 1 eV on Cr) on a slab, with HSE06 for the band edges that are marked so", "program": "dft"}, "notes": ["The cut leaves half of one plane on each side, and a face that ends in a whole plane can have very different values.", "The cut breaks 5.6 Cr–O (1.96 to 1.98 Å) bonds per nm², for the two new faces together.", "With a U, the d or f electrons at a face may have several states, and no other was sought.", "The slab is bare and stoichiometric. A learned potential (PET-OMat) chose its cut and starting positions, from which r²SCAN+U relaxed it, with its middle held.", "The remaining notes are on the crystal's structure and ground state.", "In our tests on oxides, the gap in r²SCAN with a U missed measured ones by 0.5 eV on average, and was about as often too wide as too narrow.", "r²SCAN+U can choose the wrong magnetic order, or give one to a crystal that really has none."], "caution": "Some of these results are doubtful; see the notes after them.", "values": {"surface_energy_J_per_m2": null, "ionisation_energy_eV": null, "electron_affinity_eV": null}, "structure": {"cell": {"a": 6.249, "b": 15.288, "c": 8.342, "beta": 105.94}, "sites": [["Cr", "4e", 0.1181, 0.1371, 0.376], ["P", "4e", 0.1498, 0.0444, 0.7208], ["P", "4e", 0.2067, 0.1609, 0.0161], ["P", "4e", 0.4126, 0.6127, 0.208], ["O", "4e", 0.0531, 0.0111, 0.3397], ["O", "4e", 0.0666, 0.1533, 0.1339], ["O", "4e", 0.1621, 0.0744, 0.9051], ["O", "4e", 0.1729, 0.1221, 0.6193], ["O", "4e", 0.183, 0.2377, 0.9047], ["O", "4e", 0.1976, 0.6595, 0.1442], ["O", "4e", 0.3698, 0.5138, 0.2536], ["O", "4e", 0.4339, 0.1124, 0.4002], ["O", "4e", 0.4648, 0.1518, 0.113]], "relaxed_in": "r²SCAN+U (U = 1 eV on Cr)", "starting_structure": "a measured one from the Crystallography Open Database", "slab": {"atoms": 156, "thickness_A": 21.3, "surface_cell": {"a": 6.25, "b": 17.42, "gamma": 97.6}}}, "ground_state": {"method": "r²SCAN+U", "program": "dft", "energy_above_hull_meV_per_atom": 0, "magnetic_order": "antiferromagnetic", "kind_of_order_is_decided_in_this_method": false}, "notes_on_the_results": {"notes": ["The slab, or the cell that it's set against, may not have kept the crystal's state of spins and orbitals, since the slab has under a quarter of that cell's gap. So its figures are unreliable, and none is given as a value.", "The remaining notes are on the crystal's structure and ground state.", "The magnetic order is undecided, since the lowest states are too close to rank with confidence.", "The gap depends on the order: in r²SCAN+U and on the same k-points, another state, with a net moment of 3.0 μB per formula unit, has a gap that is 0.07 eV narrower."], "on_the_method": {"known_error": "None applies, since it gives no value."}}, "run_times": {"this_property": ["The learned potential PET-OMat, first guess at the structure, which DFT may not use (52 atoms): 13 s on 4 vCPUs (Intel Xeon).", "The learned potential PET-OMat, screening and relaxations of candidate slabs, 6 runs: from 10 s (at most 96 atoms) to 22 min (at most 200 atoms, 13 faces) on 16 vCPUs, summing to 30 min.", "r²SCAN+U relaxation in a fixed cell, 7 runs (spin-polarised, cell with vacuum): from 1.8 min (52 atoms, 6 k-points, 6 steps) to 11 min (104 atoms, 6 k-points, 8 steps) on 16 vCPUs, summing to 43 min.", "r²SCAN+U single point, 12 runs (spin-polarised): from 11 s (52 atoms, 4 k-points, cell with vacuum) to 12 min (156 atoms, 10 k-points, cell with vacuum) on 16 vCPUs, summing to 49 min.", "r²SCAN+U single point with band energies, 5 runs (spin-polarised): from 9 s (52 atoms, 10 k-points, bands at 1 k-point) to 11 min (156 atoms, 36 k-points, bands at 17 k-points, cell with vacuum) on 16 vCPUs, summing to 28 min.", "HSE06 single point with band energies (52 atoms, 10 k-points, bands at 3 k-points, spin-polarised): 3.5 min on 32 vCPUs (Intel Xeon).", "HSE06 single point, 3 runs (spin-polarised, cell with vacuum): from 55 s (52 atoms, 4 k-points) to 20 min (104 atoms, 8 k-points) on 16 vCPUs (AMD EPYC), summing to 32 min.", "Together these used 50 vCPU-hours.", "These runs were for 3 cuts of its faces together."]}}